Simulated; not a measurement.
{"formula": "C14H14O5", "space_group": "P-1", "property": "Bader charges", "method": {"name": "r²SCAN+rVV10, with Bader's analysis of the density", "program": "our DFT code", "known_error": "In our tests on over 100 crystals, our DFT code's and VASP's mean charges of an element differed by 0.01 e in the median, and by about 0.3 e at most, in perchlorates, where our DFT code's match a calculation with all the electrons."}, "notes": ["Sites are numbered by element in the order of the structure's list, and are given only where an element's atoms differ by 0.05 e or more.", "A Bader charge is not an oxidation state: in a salt it's usually smaller, and in an alloy it also counts how the atoms share the space.", "Our own script averages the atoms' charges, and gives any maximum of the density on a bond between two like atoms of a non-metal or metalloid to those atoms.", "The remaining notes are on the crystal's structure and ground state.", "In a crystal of molecules, the gap in r²SCAN+rVV10 was typically 35 to 45% narrower than by G₀W₀ in our tests."], "structure": {"cell": {"a": 6.847, "b": 9.345, "c": 9.947, "alpha": 64.51, "beta": 80.52, "gamma": 85.93}, "sites": [["C", "2i", -0.0055, 0.2563, 0.4876], ["C", "2i", 0.0577, 0.7348, 0.9166], ["C", "2i", 0.1134, 0.3917, 0.3569], ["C", "2i", 0.1245, 0.1122, 0.5605], ["C", "2i", 0.2196, 0.6391, 0.9159], ["C", "2i", 0.2628, 0.7851, 0.039], ["C", "2i", 0.2922, 0.4339, 0.4064], ["C", "2i", 0.3005, 0.8687, 0.1198], ["C", "2i", 0.3027, 0.1566, 0.6057], ["C", "2i", 0.3511, 0.6713, 0.9935], ["C", "2i", 0.3658, 0.2241, 0.8009], ["C", "2i", 0.4227, 0.2888, 0.4741], ["C", "2i", 0.4366, 0.986, 0.2573], ["C", "2i", 0.4539, 0.8698, 0.1929], ["H", "2i", 0.0191, 0.4959, 0.3105], ["H", "2i", 0.074, 0.7034, 0.4272], ["H", "2i", 0.0798, 0.2478, 0.1279], ["H", "2i", 0.0414, 0.0198, 0.6596], ["H", "2i", 0.1258, 0.7796, 0.5514], ["H", "2i", 0.1671, 0.3555, 0.2662], ["H", "2i", 0.1814, 0.0632, 0.4799], ["H", "2i", 0.1817, 0.9509, 0.1245], ["H", "2i", 0.2382, 0.5556, 0.8662], ["H", "2i", 0.2423, 0.4801, 0.4905], ["H", "2i", 0.38, 0.5265, 0.3109], ["H", "2i", 0.4506, 0.6819, 0.4882], ["H", "2i", 0.4956, 0.6225, 0.0145], ["H", "2i", 0.48, 0.2429, 0.3908], ["O", "2i", 0.0805, 0.8234, 0.9879], ["O", "2i", 0.2313, 0.2061, 0.7231], ["O", "2i", 0.3083, 0.0866, 0.2392], ["O", "2i", 0.324, 0.3108, 0.8638], ["O", "2i", 0.4208, 0.016, 0.6629]], "relaxed_in": "r²SCAN+rVV10", "starting_structure": "a measured one from the Crystallography Open Database"}, "values": {"mean_charges_e": {"C": 0.36, "H": 0.06, "O": -1.18}, "charges_of_unlike_sites_e": {"C1": 0.02, "C2": 0.49, "C3": 0.02, "C4": 0.02, "C5": 0.0, "C6": 0.4, "C7": 0.02, "C8": 0.0, "C9": 0.91, "C10": 0.01, "C11": 1.59, "C12": 0.0, "C13": 1.6, "C14": 0.0, "H1": 0.01, "H2": 0.0, "H3": 0.18, "H4": 0.04, "H5": 0.0, "H6": 0.0, "H7": 0.06, "H8": 0.13, "H9": 0.13, "H10": 0.0, "H11": 0.02, "H12": 0.01, "H13": 0.15, "H14": 0.05, "O1": -1.13, "O2": -1.14, "O3": -1.24, "O4": -1.22, "O5": -1.14}, "mean_basin_volumes_Å3": {"C": 8.5, "H": 6.3, "O": 15.0}}, "ground_state": {"method": "r²SCAN+rVV10", "program": "our DFT code", "energy_above_hull_meV_per_atom": 214, "magnetic_order": "none"}, "notes_on_the_results": {"notes": ["The remaining notes are on the crystal's structure and ground state.", "Its volume ends 8% smaller than in the measured structure from which it began. The calculation leaves out thermal and zero-point expansion."]}, "run_times": {"this_property": ["Our DFT code, r²SCAN+rVV10 single point with Bader charges (66 atoms, 80 k-points): 38 s on 16 vCPUs (AMD EPYC)."]}}